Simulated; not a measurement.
{"formula": "LaInPO", "space_group": "R-3m", "property": "relaxed structure and formation energy", "method": {"name": "r²SCAN", "program": "dft", "known_error": "On compounds other than oxides and halides in our tests, it missed measured formation enthalpies by 0.06 eV per atom and volumes by 1.6% on average. Its competing phases and elements may have used one too. Put on one zero, their energies agreed within 0.13 meV per atom in nine of ten, but about one magnetic run in fifty ended in another state."}, "notes": ["A learned potential took the relaxation's first steps, and DFT finished it. No distortion of lower symmetry was looked for, except any that an order of spins or orbitals brings, so the crystal may be unstable against one.", "The hull is built from a list of measured and predicted phases of these elements, in the same method. Most of those were relaxed by a learned potential and then loosely by DFT, which in a few left the potential's cell as it was.", "Our list of phases has no other structure of this formula, so none was compared.", "The gap in r²SCAN is typically 20 to 30% too narrow, by our tests."], "structure": {"cell": {"a": 4.064, "c": 36.991}, "sites": [["La", "6c", 0, 0, 0.2077], ["In", "6c", 0, 0, 0.0377], ["P", "6c", 0, 0, 0.4022], ["O", "6c", 0, 0, 0.1428]], "relaxed_in": "r²SCAN", "before_relaxation": {"source": "a guess, made by putting other elements into another crystal's structure, and relaxing or resizing it with learned potentials", "space_group": "R-3m", "cell": {"a": 4.04, "c": 37.326}, "sites": [["La", "6c", 0, 0, 0.2075], ["In", "6c", 0, 0, 0.0373], ["P", "6c", 0, 0, 0.4021], ["O", "6c", 0, 0, 0.1428]]}}, "values": {"formation_energy_eV_per_atom": -2.053, "energy_above_hull_meV_per_atom": 0, "cohesive_energy_eV_per_atom": 5.19, "band_gap_eV": 1.9, "gap_is_direct": false, "least_direct_gap_eV": 2.0, "density_g_per_cm3": 5.66, "volume_Å3_per_atom": 22.05, "magnetic_order": "none", "dimensions_of_bonding": 3, "is_polar": false, "nearest_neighbours_Å": {"La–O": 2.4, "In–P": 2.61}, "neighbours": {"La": "4 O (1 at 2.40 and 3 at 2.43 Å) and 3 P at 3.15 Å", "In": "3 P at 2.61 Å and 1 In at 2.79 Å [InP₃, with angles of 102°]", "P": "3 In at 2.61 Å and 3 La at 3.15 Å", "O": "4 La (1 at 2.40 and 3 at 2.43 Å)"}, "shortest_distances_of_other_pairs_Å": {"La–La": 3.84}, "lowest_mixture_of_other_formulas": [{"formula": "La2O3", "space_group": "P-3m1", "share_of_atoms": 0.417, "formation_energy_eV_per_atom": -3.683, "structure_is_from": "the Materials Project"}, {"formula": "InP", "space_group": "F-43m", "share_of_atoms": 0.333, "formation_energy_eV_per_atom": -0.378, "structure_is_from": "the Materials Project"}, {"formula": "LaP", "space_group": "Fm-3m", "share_of_atoms": 0.167, "formation_energy_eV_per_atom": -1.823, "structure_is_from": "the Materials Project"}, {"formula": "In", "share_of_atoms": 0.083}], "energy_above_that_mixture_meV_per_atom": -89}, "notes_on_the_results": {"notes": ["Through its 3 P and 4 O, La shares edges with 9 La and 3 In, and corners with 3 In. Through its 3 P, In shares edges with 3 La, and corners with 3 La and 6 In (In–P–In 102°).", "The formation energy is relative to double hcp La, tetragonal In, black P (measured enthalpies usually start from red P or else from white P, which lies higher) and O₂ molecules.", "The relaxed crystal is itself among the listed phases, one built by analogy with a form of LaCdPO.", "No moments survive from a start with parallel spins.", "The band gap is indirect, from the zone-boundary point k = (0, 0, 1.5) to a point near k = (0.33, 0.31, 0.67). The least direct gap lies at the zone-boundary point k = (0, 0, 1.5). Here k is in the reciprocal axes of the conventional cell."]}, "run_times": {"relaxation_and_ground_state": ["The learned potential PET-MAD, first guess at the structure, which DFT may not use (8 atoms): 9 s on 4 vCPUs (Intel Xeon).", "r²SCAN single point, 2 runs (8 atoms): 7 s (64 k-points, spin-polarised) and 9 s (256 k-points) on 4 vCPUs (AMD EPYC).", "r²SCAN relaxation (8 atoms, 64 k-points, 6 steps): 11 s on 4 vCPUs (AMD EPYC).", "r²SCAN single point with band energies, 2 runs (8 atoms, 64 k-points): 7 s (bands at 19 k-points) and 8 s (bands at 50 k-points) on 4 vCPUs (AMD EPYC).", "Together these used 3.4 vCPU-minutes."]}}